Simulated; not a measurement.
{"formula": "TmMgGa", "space_group": "P-62m", "property": "optical response and colour of a metal", "method": {"name": "r²SCAN", "program": "our DFT code", "known_error": "In our tests on 21 metals, its reflectance near 633 nm missed the measured one by 4 percentage points in the median, but by 19 to 28 in copper, TiN and AuAl₂, and in an earlier test by 38 in VN."}, "notes": ["The spectrum is that of independent particles, without local fields or spin–orbit coupling. The free electrons' damping isn't calculated, but taken as 0.1 eV. The transitions between bands are smeared by 0.1 eV, and their lifetimes, which would smooth peaks and dips, are left out.", "A reflectance is a flat surface's at normal incidence, and the colour is that of its mirror reflection in daylight. They and ε are means over polarisations. The film is free-standing and has that mean ε, and the sunlight is AM1.5G. The sphere is far smaller than the wavelength, and a value for a range is a mean over photon energy. The dip is the lowest clear local minimum from 390 to 750 nm, and its place is only rough.", "The 4f electrons of Tm are held in the core, so every transition from or to them is missing.", "The lowest plasmon is taken as the first energy at which ε₁ rises through zero with an ε₂ under 2, or under 5 if that zero is sharp. The strongest peak of energy loss can lie far higher. Over 8 eV ε₁ often grazes zero, so the plasmon can be many eV wide, and another zero could have counted. Its energy hasn't been tested against measurement.", "The remaining notes are on the crystal's structure and ground state.", "Tm is calculated as trivalent, with its 4f electrons held in the core, so their moment and levels are left out. Its PAW file is pslibrary's, regenerated with an added f projector that was set by agreement with VASP."], "values": {"unscreened_plasma_energy_of_free_electrons_eV": 1.81, "least_unscreened_plasma_energy_over_polarisations_eV": 1.51, "polarisation_of_plasmon_and_onset": "along c", "lowest_plasmon_eV": 13.47, "interband_onset_eV": null, "reflectance_percent": {"450 nm": 60, "550 nm": 62, "633 nm": 62, "650 nm": 61}, "permittivity_at_633_nm": {"ε1": -2.7, "ε2": 31}, "dip_in_reflectance": {"wavelength_nm": 400, "reflectance_percent": 54}, "interband_ε2": {"0.5 eV": 23, "0.75 eV": 31, "1 eV": 41, "1.25 eV": 42, "1.5 eV": 41, "2 eV": 30, "3 eV": 12, "5 eV": 6.9}, "plasmonic_quality_−ε1/ε2_at_633_nm": 0.09, "colour_CIELAB": {"L*": 83, "a*": 0, "b*": 2, "C*": 2}, "sunlight_absorbed_by_an_opaque_piece_percent": 39, "daylight_through_a_10_nm_film_percent": 17, "width_of_hyperbolic_range_eV": 0.0, "absorption_of_a_small_sphere_in_water_um2_per_um3": {"400 to 700 nm": 14, "700 to 1350 nm": 3.2}, "mean_interband_ε2_from_800_to_2500_nm": 37}, "structure": {"cell": {"a": 7.16, "c": 4.376}, "sites": [["Tm", "3f", 0.4279, 0, 0], ["Mg", "3g", 0.7565, 0, 0.5], ["Ga", "1a", 0, 0, 0], ["Ga", "2d", "1/3", "2/3", 0.5]], "relaxed_in": "r²SCAN", "starting_structure": "a measured one from the Crystallography Open Database"}, "ground_state": {"method": "r²SCAN", "program": "our DFT code", "energy_above_hull_meV_per_atom": 0, "magnetic_order_without_4f_moments": "none"}, "notes_on_the_results": {"notes": ["The free electrons' plasma energy is 1.81 eV (1.5 across c and 2.3 along c). The plasmon is given for light polarised along c, where the crystal conducts best. That polarisation's ε₁ first rises through zero at 0.27 eV, but with an ε₂ of 46 that is too damped to count as a plasmon. The lowest zero that is sharp, or has little loss, is the plasmon at 13.47 eV.", "Up to 8 eV, the mean ε₂ of the transitions between bands has a local peak of 43 at 1.3 eV. For light polarised along c, the ε₂ of the transitions between bands is already over 1 at 0.3 eV, the lowest energy that is looked at, so no onset is given. A clear window, in which it stays under 1 just above the plasmon, is looked for only where the plasmon lies under 5 eV.", "The absorption of a small sphere of it in water has no strong, clear peak between 0.5 and 5 eV, but rises to 74 μm² per μm³ by 5 eV. The sphere's plasmon needs ε₁ near −3.5 and a small ε₂.", "From 1.56 eV to 1.89 eV, ε₁ is negative for one polarisation and positive for another, and that is the widest of several such stretches. But to count as hyperbolic it has to be larger in size than ε₂ in both, and no such range is 0.05 eV wide. Within that stretch it comes nearest at 1.72 eV, where ε is −3.4 + 34i across c and 9.9 + 31i along c."]}, "run_times": {"this_property": ["Our DFT code, r²SCAN single point with independent-particle optics (9 atoms, 360 k-points, 71 empty bands): 33 min on 4 vCPUs (AMD EPYC)."]}}